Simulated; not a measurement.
{"formula": "Ti4CN3", "space_group": "P2/c", "property": "surface energy and work function", "of": {"face": "(1 2 1)", "termination": "Ti4CN3, with Ti4CN3 at 2.13 Å beneath it as cut"}, "method": {"name": "r²SCAN on a slab", "program": "dft", "known_error": "In our r²SCAN tests, work functions were 0.2 eV too low on average and up to 0.7 (37 faces of 16 crystals), and five elements' mean surface energies within 21% of measurement; compounds' are untested."}, "notes": ["The surface stress is rough: in our test on one face of a metal, it went from 0.8 to 1.9 N/m with the mesh and the thickness.", "The slab is bare and stoichiometric. A learned potential (PET-OMat) chose its cut and starting positions, from which r²SCAN relaxed it. A reconstruction may have been missed, and no other thickness was tried."], "structure": {"cell": {"a": 5.219, "b": 6.016, "c": 5.211, "beta": 109.49}, "sites": [["Ti", "4g", 0.244, 0.1228, 0.0018], ["Ti", "4g", 0.2511, 0.3716, 0.4928], ["C", "2e", 0, 0.1259, 0.25], ["N", "2e", 0, 0.623, 0.25], ["N", "2f", 0.5, 0.3764, 0.25], ["N", "2f", 0.5, 0.8731, 0.25]], "relaxed_in": "r²SCAN", "starting_structure": "a calculated one from the Alexandria database", "slab": {"atoms": 80, "thickness_A": 10.6, "surface_cell": {"a": 8.51, "b": 8.52, "gamma": 89.9}}}, "values": {"surface_energy_J_per_m2": 1.61, "work_function_eV": 3.02, "tensile_surface_stress_averaged_over_directions_N_per_m": 4.1, "outer_atoms_move_out_from_slab_middle_A": {"Ti": -0.11, "N": 0.02, "C": 0.07}}, "ground_state": {"method": "r²SCAN", "program": "dft", "energy_above_hull_meV_per_atom": 0, "magnetic_order": "none"}, "notes_on_the_results": {"notes": ["The cut breaks 44.1 Ti–Ti (2.94 to 3.06 Å), 16.6 Ti–N (2.12 to 2.15 Å) and 5.5 Ti–C (2.10 to 2.11 Å) bonds per nm², for the two new faces together."]}, "run_times": {"this_property": ["The learned potential PET-OMat, first guess at the structure, which DFT may not use (16 atoms): 11 s on 4 vCPUs (AMD EPYC).", "The learned potential PET-OMat, screening and relaxations of candidate slabs, 3 runs (at most 112 atoms): from 45 s (1 face) to 2.8 min (15 faces) on 16 vCPUs (AMD EPYC), summing to 4.5 min.", "r²SCAN relaxation in a fixed cell, 3 runs (cell with vacuum, 5 steps): from 26 s (32 atoms, 49 k-points) to 94 s (80 atoms, 25 k-points) on 16 vCPUs (AMD EPYC), summing to 2.9 min.", "r²SCAN single point, 6 runs: from 21 s (16 atoms, 1,296 k-points) to 1.7 min (80 atoms, 49 k-points, cell with vacuum) on 16 vCPUs (AMD EPYC), summing to 5.0 min.", "Together these used 3.3 vCPU-hours.", "These runs were for 3 cuts of its faces together."]}}